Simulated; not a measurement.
{"formula": "Zr2CoZn16", "space_group": "R3m", "property": "relaxed structure and formation energy", "method": {"name": "r²SCAN", "program": "dft", "known_error": "On magnetic metals in our tests, it missed measured formation enthalpies by 0.08 eV per atom and volumes by 2% on average. Its competing phases and elements may have used any of our builds. Put on one zero, their energies agreed within 0.13 meV per atom in nine of ten, but about one magnetic run in fifty ended in another state."}, "notes": ["A learned potential took the relaxation's first steps, and DFT finished it. No distortion of lower symmetry was looked for, except any that an order of spins or orbitals brings, so the crystal may be unstable against one.", "The hull is built from a list of measured and predicted phases of these elements, in the same method. Most of those were relaxed by a learned potential and then loosely by DFT, which in a few left the potential's cell as it was.", "In our tests the cohesive energies of 22 transition metals missed by 0.4 eV per atom on average, and a compound carries its elements' errors in proportion.", "The states at the Fermi level are averaged over about 0.1 eV.", "A label such as Zr1 counts that element's sites, in the structure's order.", "The formation energy is relative to ω-Zr (lower in r²SCAN than its usual form), ferromagnetic fcc Co (lower in r²SCAN than its usual form) and hcp Zn.", "Our list of phases has no other structure of this formula, so none was compared.", "r²SCAN puts the magnetic metals Cr, Fe and Co too low in energy beside many of their compounds, so one that has been made can seem unstable, most of all where that element is among its competing phases. In our tests, the formation energies of CoSb, Co₂P, Zr₂Co, HfCo₂, FeGe, FeSi and Cr₃Si lay about 0.1 to 0.2 eV per atom above measured ones, but those of Pt's alloys with Cr or Fe (CrPt₃, FePt, FePt₃ and Fe₃Pt) lay about as far below.", "r²SCAN can give a metal moments that are too large, or that the real one lacks, and can choose the wrong order."], "values": {"formation_energy_eV_per_atom": -0.171, "energy_above_hull_meV_per_atom": 39, "cohesive_energy_eV_per_atom": 2.26, "band_gap_eV": 0.0, "states_at_fermi_level_per_eV_per_atom": 0.23, "unenhanced_sommerfeld_coefficient_mJ_per_K2_per_mol_of_atoms": 0.53, "density_g_per_cm3": 7.74, "volume_Å3_per_atom": 14.54, "magnetic_order": "ferromagnetic", "kind_of_order_is_decided_in_this_method": true, "net_moment_μB_per_formula_unit": 1.52, "dimensions_of_bonding": 3, "is_polar": true, "nearest_neighbours_Å": {"Zn–Zn": 2.47, "Co–Zn": 2.55, "Zr–Co": 2.9, "Zr–Zn": 2.99}, "neighbours": {"Zr1": "19 Zn at 2.99 to 3.36 Å", "Zr2": "1 Co at 2.90 Å and 18 Zn at 3.07 to 3.44 Å", "Co": "13 Zn at 2.55 to 2.85 Å and 1 Zr at 2.90 Å", "Zn1": "1 Co at 2.55 Å, 12 Zn (3 at 2.71, 3 at 2.81 and 6 at 2.87 Å) and 1 Zr at 2.99 Å", "Zn2": "9 Zn at 2.48 to 2.71 Å, 1 Co at 2.58 Å and 2 Zr at 3.17 and 3.36 Å [icosahedron]", "Zn3": "8 Zn at 2.47 to 2.69 Å, 1 Co at 2.78 Å and 3 Zr (1 at 3.07, 1 at 3.14 and 1 at 3.44 Å)", "Zn4": "9 Zn at 2.47 to 2.81 Å and 3 Zr (1 at 3.12, 1 at 3.24 and 1 at 3.33 Å)", "Zn5": "9 Zn at 2.48 to 2.87 Å, 1 Co at 2.85 Å and 2 Zr at 3.07 Å [distorted icosahedron]"}, "lowest_mixture_of_other_formulas": [{"formula": "ZrCo2Zn20", "space_group": "Fd-3m", "share_of_atoms": 0.605, "formation_energy_eV_per_atom": -0.161, "structure_is_from": "the Materials Project"}, {"formula": "ZrZn4", "space_group": "Fm-3m", "share_of_atoms": 0.395, "formation_energy_eV_per_atom": -0.284, "structure_is_by_analogy": true}], "energy_above_that_mixture_meV_per_atom": 39}, "structure": {"cell": {"a": 8.675, "c": 12.719}, "sites": [["Zr", "3a", 0, 0, 0], ["Zr", "3a", 0, 0, 0.3366], ["Co", "3a", 0, 0, 0.5643], ["Zn", "3a", 0, 0, 0.7648], ["Zn", "9b", 0.1618, 0.8382, 0.4967], ["Zn", "9b", 0.1628, 0.8372, 0.146], ["Zn", "9b", 0.1731, 0.8269, 0.8475], ["Zn", "18c", 0.0381, 0.371, 0.3297]], "relaxed_in": "r²SCAN", "before_relaxation": {"source": "a calculated one from the Alexandria database", "space_group": "R3m", "cell": {"a": 8.77, "c": 12.906}, "sites": [["Zr", "3a", 0, 0, 0], ["Zr", "3a", 0, 0, 0.3443], ["Co", "3a", 0, 0, 0.5557], ["Zn", "3a", 0, 0, 0.7605], ["Zn", "9b", 0.1642, 0.8358, 0.4976], ["Zn", "9b", 0.1656, 0.8344, 0.1447], ["Zn", "9b", 0.1762, 0.8238, 0.8492], ["Zn", "18c", 0.041, 0.3737, 0.329]]}}, "run_times": {"relaxation_and_ground_state": ["The learned potential PET-OMat, first guess at the structure, which DFT may not use (19 atoms): 8 s on 4 vCPUs (Intel Xeon).", "r²SCAN single point, 2 runs (19 atoms): 34 s (175 k-points, light settings) and 49 s (50 k-points, spin-polarised) on 4 vCPUs (Intel Xeon).", "r²SCAN single point, 8 runs (spin-polarised): from 15 s (19 atoms, 6×6×6 k-mesh, light settings) to 2.9 min (38 atoms, 108 k-points, light settings) on 16 vCPUs, summing to 10 min.", "r²SCAN relaxation (19 atoms, 175 k-points, spin-polarised, 6 steps): 66 s on 16 vCPUs (Intel Xeon).", "r²SCAN single point (38 atoms, 196 k-points, spin-polarised): 19 min on 16 vCPUs (Intel Xeon).", "r²SCAN single point with band energies (19 atoms, 400 k-points, bands at 98 k-points, spin-polarised): 1.9 min on 16 vCPUs (Intel Xeon).", "Together these used 8.7 vCPU-hours."]}}